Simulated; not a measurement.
{"formula": "MgMnSb2S4Br2", "space_group": "C2/m", "property": "relaxed structure and formation energy", "method": {"name": "r²SCAN+rVV10", "program": "dft", "known_error": "On layered crystals in our tests, it missed measured formation enthalpies by 0.08 eV per atom and volumes by 1.9% on average. Its competing phases and elements may have used any of our builds. Put on one zero, their energies agreed within 0.13 meV per atom in nine of ten, but about one magnetic run in fifty ended in another state."}, "notes": ["A learned potential took the relaxation's first steps, and DFT finished it. No distortion of lower symmetry was looked for, except any that an order of spins or orbitals brings, so the crystal may be unstable against one.", "The values with spin–orbit coupling rest on a further run, with no atom moved and the spins started along c. All the others leave it out.", "The hull is built from a list of measured and predicted phases of these elements, in the same method. Most of those were relaxed by a learned potential and then loosely by DFT, which in a few left the potential's cell as it was.", "In our tests the cohesive energies of 22 transition metals missed by 0.4 eV per atom on average, and a compound carries its elements' errors in proportion.", "A label such as S1 counts that element's sites, in the structure's order.", "Our list of phases has no other structure of this formula, so none was compared.", "A non-collinear magnetic order, of which none was calculated, may be lower.", "Its gap is called direct or indirect in the zone of the magnetic cell, which is twice as large as the crystal's primitive cell and folds its bands.", "Without a U, the gap in r²SCAN+rVV10 of a compound with moments on an open d shell can be several times too narrow.", "r²SCAN+rVV10 can choose the wrong magnetic order, or give one to a crystal that really has none."], "structure": {"cell": {"a": 12.587, "b": 3.834, "c": 9.543, "beta": 91.45}, "sites": [["Mg", "2a", 0, 0, 0], ["Mn", "2c", 0, 0, 0.5], ["Sb", "4i", 0.2906, 0, 0.6907], ["S", "4i", 0.0738, 0, 0.2592], ["S", "4i", 0.3609, 0, 0.4495], ["Br", "4i", 0.3668, 0, 0.0669]], "relaxed_in": "r²SCAN+rVV10", "before_relaxation": {"source": "a calculated one from the Open Quantum Materials Database", "space_group": "C2/m", "cell": {"a": 12.716, "b": 3.855, "c": 9.645, "beta": 91.5}, "sites": [["Mg", "2a", 0, 0, 0], ["Mn", "2c", 0, 0, 0.5], ["Sb", "4i", 0.2899, 0, 0.6883], ["S", "4i", 0.0742, 0, 0.2616], ["S", "4i", 0.3619, 0, 0.4485], ["Br", "4i", 0.368, 0, 0.0669]]}}, "values": {"formation_energy_eV_per_atom": -0.915, "energy_above_hull_meV_per_atom": 0, "cohesive_energy_eV_per_atom": 3.53, "band_gap_eV": 1.68, "gap_is_direct": false, "least_direct_gap_eV": 1.69, "density_g_per_cm3": 4.41, "volume_Å3_per_atom": 23.02, "magnetic_order": "antiferromagnetic", "kind_of_order_is_decided_in_this_method": true, "net_moment_μB_per_formula_unit": 0.0, "formation_energy_with_spin_orbit_eV_per_atom": -0.909, "band_gap_with_spin_orbit_eV": 1.63, "dimensions_of_bonding": 2, "is_polar": false, "nearest_neighbours_Å": {"Sb–S": 2.49, "Mn–S": 2.5, "Mg–S": 2.62, "Mg–Br": 2.64}, "neighbours": {"Mg": "2 S at 2.62 Å and 4 Br at 2.64 Å [MgS₂Br₄ octahedron, angles 87 to 93°]", "Mn": "6 S (2 at 2.50 and 4 at 2.63 Å) [MnS₆ octahedron, angles 85 to 95°]", "Sb": "5 S (1 at 2.49, 2 at 2.60 and 2 at 3.00 Å)", "S1": "1 Mn at 2.50 Å, 2 Sb at 2.60 Å and 1 Mg at 2.62 Å", "S2": "3 Sb (1 at 2.49 and 2 at 3.00 Å) and 2 Mn at 2.63 Å", "Br": "2 Mg at 2.64 Å (93° apart)"}, "shortest_distances_of_other_pairs_Å": {"Mn–Sb": 3.76, "Mg–Mg": 3.83, "Mn–Mn": 3.83, "Sb–Sb": 3.83}, "lowest_mixture_of_other_formulas": [{"formula": "MgSbS2Br", "space_group": "C2/m", "share_of_atoms": 0.5, "formation_energy_eV_per_atom": -1.038, "structure_is_from": "Alexandria"}, {"formula": "MnSbS2Br", "space_group": "C2/m", "share_of_atoms": 0.5, "formation_energy_eV_per_atom": -0.778, "structure_is_from": "the Materials Project"}], "energy_above_that_mixture_meV_per_atom": -7}, "notes_on_the_results": {"notes": ["Through its 2 S and 4 Br, Mg shares edges with 2 Mg, and corners with 2 Mn and 4 Sb. Through its 6 S, Mn shares edges with 2 Mn and 6 Sb, and corners with 2 Mg and 4 Sb. Through its 5 S, Sb shares edges with 3 Mn and 4 Sb, and corners with 2 Mg and 2 Mn.", "The strongest bonds, judged by their lengths, form layers, and the shortest contact between those is Sb–S at 3.00 Å. The longer bonds between the layers would make it count as three-dimensional if all were about 0.1 Å shorter, so calling it layered says little about how firmly the layers hold.", "The formation energy is relative to hcp Mg, antiferromagnetic δ-Mn (lower in r²SCAN+rVV10 than its usual form), rhombohedral Sb, orthorhombic S₈ and solid Br₂."]}, "run_times": {"relaxation_and_ground_state": ["The learned potential PET-OMat, first guess at the structure, which DFT may not use (10 atoms): 7 s on 4 vCPUs (AMD EPYC).", "r²SCAN+rVV10 single point, 3 runs (10 atoms, spin-polarised): from 16 s (40 k-points) to 17 s (48 k-points, light settings) on 4 vCPUs (Intel Xeon), summing to 49 s.", "r²SCAN+rVV10 single point, 5 runs (20 atoms, spin-polarised, light settings): from 5 s to 11 s (both of those: 20 k-points) on 16 vCPUs, summing to 42 s.", "r²SCAN+rVV10 relaxation, 3 runs (spin-polarised): from 14 s (10 atoms, 40 k-points, 9 steps) to 46 s (20 atoms, 80 k-points, 6 steps) on 16 vCPUs, summing to 76 s.", "r²SCAN+rVV10 single point with band energies, 4 runs (20 atoms, spin-polarised): from 10 s (12 k-points, bands at 14 k-points) to 52 s (80 k-points, bands at 32 k-points) on 16 vCPUs, summing to 2.1 min.", "r²SCAN+rVV10+SOC single point with band energies (20 atoms, 12 k-points, bands at 14 k-points): 24 s on 16 vCPUs (AMD EPYC).", "Together these used 75 vCPU-minutes."]}}